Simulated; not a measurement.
{"formula": "Li2Rh", "space_group": "P6/mmm", "property": "optical response and colour of a metal", "method": {"name": "r²SCAN", "program": "dft", "known_error": "In our tests on 21 metals, its reflectance near 633 nm missed the measured one by 4 percentage points in the median, but by 19 to 28 in copper, TiN and AuAl₂, and in an earlier test by 38 in VN."}, "notes": ["The spectrum is that of independent particles, without local fields or spin–orbit coupling. The free electrons' damping isn't calculated, but taken as 0.1 eV. The transitions between bands are smeared by 0.1 eV, and their lifetimes, which would smooth peaks and dips, are left out.", "A reflectance is a flat surface's at normal incidence, and the colour is that of its mirror reflection in daylight. They and ε are means over polarisations. The film is free-standing and has that mean ε, and the sunlight is AM1.5G. The sphere is far smaller than the wavelength, and a value for a range is a mean over photon energy.", "The lowest plasmon is taken as the first energy at which ε₁ rises through zero with an ε₂ under 2, or under 5 if that zero is sharp. The strongest peak of energy loss can lie far higher. Over 8 eV ε₁ often grazes zero, so the plasmon can be many eV wide, and another zero could have counted. Its energy hasn't been tested against measurement."], "caution": "Some of these results are doubtful; see the notes after them.", "structure": {"cell": {"a": 4.335, "c": 2.441}, "sites": [["Li", "2c", "1/3", "2/3", 0], ["Rh", "1b", 0, 0, 0.5]], "relaxed_in": "r²SCAN", "starting_structure": "a calculated one, made by putting other elements into a structure from the Materials Project or the Crystallography Open Database and relaxing it with the learned potential PET-OMat"}, "values": {"unscreened_plasma_energy_of_free_electrons_eV": 6.12, "least_unscreened_plasma_energy_over_polarisations_eV": 2.49, "polarisation_of_plasmon_and_onset": "along c", "lowest_plasmon_eV": 8.17, "interband_onset_eV": 0.35, "reflectance_percent": {"450 nm": 68, "550 nm": 68, "633 nm": 68, "650 nm": 67}, "permittivity_at_633_nm": {"ε1": -1.5, "ε2": 25}, "interband_ε2": {"0.5 eV": 4.0, "0.75 eV": 9.9, "1 eV": 13, "1.25 eV": 13, "1.5 eV": 16, "2 eV": 24, "3 eV": 11, "5 eV": 2.5}, "plasmonic_quality_−ε1/ε2_at_633_nm": 0.06, "colour_CIELAB": {"L*": 86, "a*": 0, "b*": 0, "C*": 0}, "sunlight_absorbed_by_an_opaque_piece_percent": 36, "daylight_through_a_10_nm_film_percent": 19, "width_of_hyperbolic_range_eV": 1.17, "absorption_of_a_small_sphere_in_water_um2_per_um3": {"400 to 700 nm": 11, "700 to 1350 nm": 2.1}, "mean_interband_ε2_from_800_to_2500_nm": 12}, "ground_state": {"method": "r²SCAN", "program": "dft", "energy_above_hull_meV_per_atom": 25, "magnetic_order": "none"}, "notes_on_the_results": {"notes": ["The free electrons' plasma energy is 6.12 eV (2.5 across c and 10.0 along c). The plasmon is given for light polarised along c, where the crystal conducts best. With the transitions between bands, the lowest plasmon lies at 8.17 eV, where that polarisation's ε₁ rises through zero and ε₂, with the free electrons' part, is 0.58. By axis, the lowest plasmons are: 7.45 eV (a zero at 0.49 eV is too damped) across c and none under 8 eV along c.", "Up to 8 eV, the mean ε₂ of the transitions between bands has a local peak of 25 at 1.9 eV. For light polarised along c, the ε₂ of the transitions between bands first reaches 1 at 0.35 eV. A clear window, in which it stays under 1 just above the plasmon, is looked for only where the plasmon lies under 5 eV.", "At 633 nm, by axis, ε is 12 + 33i across c and −29 + 11i along c. Depending on the polarisation, it reflects 57% across c and 88% along c, a contrast of 31 points.", "The absorption of a small sphere of it in water has no strong, clear peak between 0.5 and 5 eV, but rises to 180 μm² per μm³ by 5 eV. The sphere's plasmon needs ε₁ near −3.5 and a small ε₂.", "From 0.56 eV to 1.73 eV the crystal is hyperbolic: ε₁ is negative for one polarisation and positive for another, and in both larger in size than ε₂. The loss matters least at 0.77 eV, where ε is 16 + 8.2i across c and −147 + 38i along c. Its lower end is set by the positive ε₁, and just beyond it ε is 5.8 + 6.5i across c. Its upper end is set by the positive ε₁, and just beyond it ε is 25 + 25i across c.", "Its free electrons move almost only along one direction. Such a metal often opens a gap by a Peierls distortion, which needs a larger cell or less symmetry than the relaxation allows.", "The remaining notes are on the crystal's structure and ground state.", "An estimate puts this formula's other structure higher. It rests on a stored DFT result in the DFT code's r²SCAN+rVV10, shifted by a fit to the scale of the DFT code's r²SCAN. Only the shift depends on a structure that a learned potential relaxed."]}, "run_times": {"this_property": ["r²SCAN single point with independent-particle optics (3 atoms, 1,800 k-points, 31 bands, k·p interpolation between the k-points): 13 s on 4 vCPUs (AMD EPYC)."]}}